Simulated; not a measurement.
{"formula": "Sr2SnVO6", "space_group": "P2_1/c", "property": "dielectric response", "method": {"name": "r²SCAN+U (U = 1 eV on V) finite displacements for the vibrations and the Born charges, by forces and Berry phases, and HSE06 perturbation theory for the electronic permittivity, at 0 K, in its magnetic order", "program": "dft", "known_error": "In our tests of this method on magnetic insulators in which HSE06 gave a value, most of them with a U, the electronic permittivity was typically 5% from the measured one (12 crystals, whose mean errors reached 10%), and the static one typically 7% (15, many measured at room temperature, whose mean errors reached 21%)."}, "notes": ["Perturbation theory here doesn't take r²SCAN with spin, so the electronic permittivity is HSE06's, on the same structure.", "The indices and the reflectance, at normal incidence, hold well below the gap and above the vibrations, and the polarisability is by Clausius and Mossotti's relation. A single permittivity is a mean over directions, and the single index and the reflectance follow from the mean electronic permittivity. The principal indices are listed lowest first, and the birefringence is their spread.", "Tensors have x along a and y in the plane of a and b, and a Born tensor is that of the atom at its site's listed position, with a row for each direction of the field. An element's sites are numbered in the structure's order.", "The listed frequencies are harmonic, at Γ and transverse, with each degenerate set given once. Stability away from Γ wasn't calculated.", "The values leave out spin–orbit coupling.", "The remaining notes are on the crystal's structure and ground state.", "r²SCAN+U can choose the wrong magnetic order, or give one to a crystal that really has none.", "A U can give moments to a compound with one d electron that really has none, as it does the metal SrVO₃, and VO₂, whose ions really pair."], "caution": "Some of these results are doubtful; see the notes after them.", "values": {"static_permittivity": 27.4, "electronic_permittivity": 4.49, "ionic_permittivity": 22.9, "refractive_index": 2.12, "principal_refractive_indices": [2.093, 2.122, 2.138], "birefringence": 0.044, "reflectance_below_the_gap": 0.129, "electronic_polarisability_Å3_per_formula_unit": 15.9, "static_permittivity_tensor": [[26.9, 0, -1.6], [0, 33.0, 0], [-1.6, 0, 22.2]], "electronic_permittivity_tensor": [[4.57, 0, -0.01], [0, 4.5, 0], [-0.01, 0, 4.38]], "born_charges_e": [{"site": "Sr", "mean": 2.52, "tensor": [[2.6, -0.18, -0.03], [0.06, 2.51, -0.01], [0.01, 0, 2.46]]}, {"site": "Sn", "mean": 5.16, "tensor": [[5.28, -0.47, 0.38], [-0.2, 5.21, 0.02], [-0.33, 0.08, 4.99]]}, {"site": "V", "mean": 5.68, "tensor": [[5.96, 0.6, -0.42], [0.78, 5.83, -0.13], [0.21, 0.01, 5.26]]}, {"site": "O1", "mean": -2.56, "tensor": [[-1.92, -0.03, -0.22], [-0.06, -1.78, 0.07], [-0.22, 0, -3.97]]}, {"site": "O2", "mean": -2.83, "tensor": [[-3.42, 1.41, 0.16], [1.47, -3.2, -0.16], [0.11, -0.08, -1.85]]}, {"site": "O3", "mean": -2.56, "tensor": [[-2.87, -0.99, 0.11], [-1.05, -3.04, 0.14], [0.16, 0.12, -1.76]]}], "infrared_active_frequencies_cm-1": [96, 103, 119, 139, 140, 147, 150, 165, 178, 215, 224, 229, 233, 242, 262, 266, 271, 290, 299, 306, 319, 348, 360, 367, 407, 423, 484, 554, 555, 577, 597, 622, 625], "permittivity_that_each_adds": [0.41, 0.06, 0.83, 2.98, 0.64, 0.05, 2.14, 1.25, 0.04, 1.15, 0.08, 2.71, 1.43, 1.0, 0.0, 1.23, 2.4, 0.15, 0.44, 0.66, 0.02, 0.65, 0.39, 0.56, 0.01, 0.0, 0.0, 0.38, 0.2, 0.01, 0.47, 0.2, 0.32], "other_optical_frequencies_cm-1": [54, 69, 86, 119, 120, 141, 141, 160, 168, 188, 254, 298, 300, 321, 390, 406, 409, 435, 501, 510, 548, 706, 774, 797], "highest_polar_longitudinal_frequency_cm-1": 782}, "structure": {"cell": {"a": 5.597, "b": 5.574, "c": 9.701, "beta": 124.97}, "sites": [["Sr", "4e", 0.2533, 0.0103, 0.7509], ["Sn", "2a", 0, 0, 0], ["V", "2d", 0.5, 0, 0.5], ["O", "4e", 0.2036, 0.0047, 0.2539], ["O", "4e", 0.2735, 0.723, 0.0237], ["O", "4e", 0.2977, 0.2382, 0.0285]], "relaxed_in": "r²SCAN+U (U = 1 eV on V)", "starting_structure": "a calculated one from the Alexandria database"}, "ground_state": {"method": "r²SCAN+U", "program": "dft", "energy_above_hull_meV_per_atom": 49, "magnetic_order": "ferromagnetic"}, "notes_on_the_results": {"notes": ["Of the 22.9 that the ions add to the mean permittivity, 2.98 comes from the vibration at 139 cm⁻¹ (kinetic energy 34% Sr, 31% Sn and 25% O), 2.71 from that at 229 cm⁻¹ (71% O and 22% Sn) and 2.40 from that at 271 cm⁻¹ (63% O and 32% Sn). The lowest vibration that adds 0.1 or more is at 96 cm⁻¹ (82% Sr and 11% O), and adds 0.41. The polar vibrations' mean frequency, weighted by what each adds and taken over inverse squares, is 188 cm⁻¹.", "The lowest optical vibration's kinetic energy is 57% O and 43% Sr, and the highest one's 100% O.", "Where the gap without exact exchange is narrow or closed, as it is here, HSE06's electronic permittivity can be far off.", "The structure's symmetry forbids piezoelectricity.", "For comparison, the crystal was relaxed again and calculated wholly in PBEsol, with a U of 2.4 eV on V. Its volume there is 0.8% smaller. Its gap on the k-mesh is then 1.07 eV. That gives a mean electronic permittivity of 5.47 and a static one of 28.7, with the lowest vibration at 72 cm⁻¹. That relaxation, and any run in PBEsol with phonons or Berry phases, count in this record's times, but not in its values."]}, "run_times": {"this_property": ["r²SCAN+U finite-difference Γ-point phonons with their ground state (20 atoms, 96 k-points, spin-polarised): 23 min on 16 vCPUs (Intel Xeon).", "r²SCAN+U single point with Berry-phase polarisation, 31 runs (20 atoms, 245 k-points, spin-polarised): 37 s to 2.7 min each on 16 vCPUs, summing to 62 min.", "HSE06 single point (20 atoms, 36 k-points, spin-polarised): 10 min on 16 vCPUs (Intel Xeon).", "HSE06 DFPT permittivity and Born charges with their ground state (20 atoms, 36 k-points, further k-points of its own for the field's response, spin-polarised): 11 min on 32 vCPUs (Intel Xeon).", "PBEsol+U single point, 4 runs (20 atoms, spin-polarised): from 14 s (24 k-points, light settings) to 32 s (36 k-points) on 4 vCPUs (Intel Xeon), summing to 81 s.", "PBEsol+U single point (20 atoms, 150 k-points, spin-polarised): 19 s on 16 vCPUs (Intel Xeon).", "PBEsol+U search for the lowest filling of the orbitals, 2 runs (20 atoms, 12 k-points, spin-polarised, light settings): 14 s to 2.2 min each on 4 vCPUs (Intel Xeon).", "PBEsol+U relaxation (20 atoms, 36 k-points, spin-polarised, 10 steps): 26 s on 16 vCPUs (Intel Xeon).", "PBEsol+U single point with band energies, 2 runs (20 atoms, 150 k-points, spin-polarised): 8 s (bands at 15 k-points) and 31 s (bands at 93 k-points) on 16 vCPUs.", "PBEsol+U DFPT Γ-point phonons, permittivity and Born charges with their ground state (20 atoms, 96 k-points, further k-points of its own for the field's response, spin-polarised): 9.3 min on 16 vCPUs (Intel Xeon).", "Together these used 34 vCPU-hours."]}}